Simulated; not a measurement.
{"formula": "PbSnV2O8", "space_group": "C2/m", "property": "orbital make-up of the electronic states", "method": {"name": "r²SCAN, with Löwdin's projections of the states", "program": "our DFT code", "known_error": "In our tests on 61 crystals, our DFT code and VASP agreed within 0.05 eV on a centre and 1 point on a share nine times in ten, but another choice of orbitals often changes a share by 10 to 60% of itself, and typically moves a centre by 0.1 eV, or by 0.3 for an early metal's d and 0.7 for a metal's p."}, "notes": ["Our DFT code projects the states on free atoms' orbitals, made orthogonal by Löwdin's method, and our own script averages over energy, so counts and shares are approximate.", "A shell's centre is the mean energy of the middle 80% of its filled states, over all its element's atoms, and its marks are the means around their 10% and 90% points. Its count includes its share of the bonds, so a formally empty shell has one too.", "What a shell has below the lowest energy that is counted, as in the 2s bands of N, O and F, is left out, so its count can be short.", "Energies are from the valence-band top, and states are counted down to −12 eV, or −17 for Pb 6s and Sn 5s. A shell may have gaps between its marks, so its centre is a mean and needn't be a level. Weight in a distant band can pull a mark far out, and the centre too.", "The shares of the highest filled and the lowest empty state are means over any states that are degenerate with them. Those within 0.3 eV can differ, since a flatter band nearby can outweigh that state.", "The rest of the states lies in shells that aren't named, such as most elements' outer s, or in no orbital, as between the atoms. Most metals' empty p shells aren't projected on, so their neighbours' counts and shares take in part of that weight.", "These states are calculated without spin–orbit coupling, which would split Pb 6p and Sn 5p.", "The remaining notes are on the crystal's structure and ground state.", "In our tests on thirteen oxides of pentavalent V, the gap in r²SCAN was from 13% narrower than the measured one to 30% wider, and more often wider."], "structure": {"cell": {"a": 8.655, "b": 5.725, "c": 7.328, "beta": 91.18}, "sites": [["Pb", "2a", 0, 0, 0], ["Sn", "2c", 0, 0, 0.5], ["V", "4i", 0.3656, 0, 0.7208], ["O", "4i", 0.2322, 0, 0.5496], ["O", "4i", 0.2869, 0, 0.923], ["O", "8j", 0.0225, 0.2438, 0.2957]], "relaxed_in": "r²SCAN", "starting_structure": "a calculated one from the Open Quantum Materials Database"}, "values": {"filled_shells": {"Pb 6s": {"electrons_per_atom": 1.9, "centre_eV": -4.93, "lower_mark_eV": -6.6, "upper_mark_eV": -0.3}, "Pb 6p": {"electrons_per_atom": 0.7, "centre_eV": -2.97, "lower_mark_eV": -4.1, "upper_mark_eV": -1.3}, "Sn 5s": {"electrons_per_atom": 0.6, "centre_eV": -6.66, "lower_mark_eV": -6.8, "upper_mark_eV": -5.2}, "Sn 5p": {"electrons_per_atom": 0.8, "centre_eV": -4.33, "lower_mark_eV": -4.7, "upper_mark_eV": -2.3}, "V 3d": {"electrons_per_atom": 2.9, "centre_eV": -3.12, "lower_mark_eV": -4.8, "upper_mark_eV": -1.8}, "O 2p": {"electrons_per_atom": 4.8, "centre_eV": -2.25, "lower_mark_eV": -4.6, "upper_mark_eV": -0.7}}, "shares_within_0.3_eV_of_the_valence_band_top_percent": {"O 2p": 71, "Pb 6s": 19, "V 3d": 5, "the rest": 4}, "shares_within_0.3_eV_of_the_conduction_band_bottom_percent": {"V 3d": 64, "O 2p": 18, "Sn 5s": 8, "Pb 6p": 3, "Sn 5p": 1, "the rest": 5}, "shares_of_the_highest_filled_state_percent": {"O 2p": 73, "Pb 6s": 20, "V 3d": 3, "the rest": 4}, "shares_of_the_lowest_empty_state_percent": {"V 3d": 65, "O 2p": 16, "Sn 5s": 9, "Pb 6p": 4, "Sn 5p": 2, "the rest": 4}}, "ground_state": {"method": "r²SCAN", "program": "our DFT code", "energy_above_hull_meV_per_atom": 0, "magnetic_order": "none"}, "run_times": {"this_property": ["Our DFT code, r²SCAN single point with density of states (12 atoms, 144 k-points, 1,152-point k-mesh for the density of states): 29 s on 16 vCPUs (Intel Xeon)."]}}